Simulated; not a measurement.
{"formula": "NbNiIr", "space_group": "P6_3/mmc", "property": "electric field gradients and quadrupole couplings", "method": {"name": "r²SCAN", "program": "our DFT code", "known_error": "These runs use's own PAW data, which differ from the ground state's."}, "notes": ["The gradients are for atoms at rest. Vzz is the tensor's principal value of largest size. A coupling is the size of eQVzz/h, for the isotope's tabulated quadrupole moment Q (Stone, IAEA, INDC(NDS)-0833, 2021).", "Spin–orbit coupling is left out, which can move the gradients at and beside Ir. In our tests it moved some heavy elements' by next to nothing, and Bi's in Bi₂Se₃ by over half."], "caution": "Some of these results are doubtful; see the notes after them.", "structure": {"cell": {"a": 4.249, "c": 5.372}, "sites": [["Nb", "2c", "1/3", "2/3", 0.25], ["Ni", "2d", "1/3", "2/3", 0.75], ["Ir", "2a", 0, 0, 0]], "relaxed_in": "r²SCAN", "starting_structure": "a calculated one from the Alexandria database"}, "values": {"sites": {"Nb": {"Vzz_1e21_V_per_m2": 5.29, "asymmetry": 0.0, "isotope": "93Nb", "quadrupole_coupling_size_MHz": 40.9, "highest_NQR_line_MHz": 6.82}, "Ni": {"Vzz_1e21_V_per_m2": -1.28, "asymmetry": 0.0, "isotope": "61Ni", "quadrupole_coupling_size_MHz": 5.03, "highest_NQR_line_MHz": 2.51}, "Ir": {"Vzz_1e21_V_per_m2": -24.9, "asymmetry": 0.0, "Vzz_axis": "along c (towards a neighbouring Ir)", "isotope": "191Ir", "quadrupole_coupling_size_MHz": 492, "highest_NQR_line_MHz": 246}}}, "ground_state": {"method": "r²SCAN", "program": "our DFT code", "energy_above_hull_meV_per_atom": 39, "magnetic_order": "none"}, "notes_on_the_results": {"notes": ["By Löwdin's projections in our DFT code, Ir's d orbitals hold 7.95 electrons, and dxy + dx²−y² − (dxz + dyz)/2 − dz² is −0.05, with z along the axis of Vzz. These counts move charge from anions to cations, so they compare only between sites with like neighbours, and to about 0.03 electron. A positive imbalance makes Vzz more positive, but uneven p orbitals, which aren't counted, often outweigh it.", "The gradient at Ir is less sure than the known error says.", "The gradient at Ni is less sure than the known error says. In our repeats of gradients over 0.3 × 10²¹ V/m² that passed our other checks, our DFT code's and VASP's sizes differed by over a quarter at 17 of 48 sites of Ni, against 4% of the sites of most other elements.", "At Nb and Ni, a coarser mesh of k-points may change the gradient by up to a quarter, or by 0.04 × 10²¹ V/m² where it is small."]}, "run_times": {"this_property": ["Our DFT code, r²SCAN single point with electric field gradients (6 atoms, 5,415 k-points): 37 s on 4 vCPUs (Intel Xeon).", "Our DFT code, r²SCAN single point with electric field gradients on a coarser k-mesh as a check (6 atoms, 2,700 k-points): 32 s on 4 vCPUs (Intel Xeon).", "Our DFT code, r²SCAN single point (6 atoms, 1,296 k-points): 14 s on 4 vCPUs (AMD EPYC).", "Together these used 5.5 vCPU-minutes."]}}